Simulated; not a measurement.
{"formula": "Na2MgIrO4", "space_group": "P2/m", "property": "orbital make-up of the electronic states", "method": {"name": "r²SCAN, with Löwdin's projections of the states", "program": "our DFT code", "known_error": "In our tests on 61 crystals, our DFT code and VASP agreed within 0.05 eV on a centre and 1 point on a share nine times in ten, but another choice of orbitals often changes a share by 10 to 60% of itself, and typically moves a centre by 0.1 eV, or by 0.3 for an early metal's d and 0.7 for a metal's p."}, "notes": ["Our DFT code projects the states on free atoms' orbitals, made orthogonal by Löwdin's method, and our own script averages over energy, so counts and shares are approximate.", "A shell's centre is the mean energy of the middle 80% of its filled states, over all its element's atoms, and its marks are the means around their 10% and 90% points. Its count includes its share of the bonds, so a formally empty shell has one too.", "What a shell has below the lowest energy that is counted, as in the 2s bands of N, O and F, is left out, so its count can be short.", "Energies are from the Fermi level, and states are counted down to −12 eV. A shell may have gaps between its marks, so its centre is a mean and needn't be a level. Weight in a distant band can pull a mark far out, and the centre too.", "Densities of states are of both spins, and are converged to about 5%, except beside narrow peaks and in dips. Those at the Fermi level are averaged over about 0.1 eV, so beside a steep edge they take in its tail.", "The rest of the states lies in shells that aren't named, such as most elements' outer s, or in no orbital, as between the atoms. Most metals' empty p shells aren't projected on, so their neighbours' counts and shares take in part of that weight.", "These states are calculated without spin–orbit coupling, which would split Ir 5d.", "The remaining notes are on the crystal's structure and ground state.", "Without a U, r²SCAN can turn an insulating oxide or halide with moments into a metal.", "The magnetic orders were compared without spin–orbit coupling, which is strong on Ir, and can change which is lowest.", "r²SCAN can give a metal moments that are too large, or that the real one lacks, and can choose the wrong order."], "caution": "The crystal's structure or ground state is in some doubt; see the notes after the results.", "values": {"filled_shells": {"Ir 5d": {"electrons_per_atom": 6.8, "centre_eV": -3.41, "lower_mark_eV": -6.8, "upper_mark_eV": -0.4}, "O 2p": {"electrons_per_atom": 5.2, "centre_eV": -4.0, "lower_mark_eV": -6.5, "upper_mark_eV": -1.7}}, "states_at_the_fermi_level_per_eV_per_atom": 0.29, "mean_states_per_eV_per_atom_in_ranges_from_the_fermi_level": {"−1.5 to 0 eV": 0.4, "−0.3 to 0 eV": 0.44, "0 to 0.3 eV": 0.23, "0 to 1.5 eV": 0.084}, "shares_at_the_fermi_level_percent": {"Ir 5d": 58, "O 2p": 39, "the rest": 3}, "states_at_the_fermi_level_per_eV_per_atom_of_its_element": {"Ir 5d": 1.32, "O 2p": 0.23}}, "structure": {"cell": {"a": 5.238, "b": 3.135, "c": 5.539, "beta": 109.01}, "sites": [["Na", "1a", 0, 0, 0], ["Na", "1e", 0.5, 0.5, 0], ["Mg", "1f", 0, 0.5, 0.5], ["Ir", "1g", 0.5, 0, 0.5], ["O", "2m", 0.242, 0, 0.704], ["O", "2n", 0.2786, 0.5, 0.3006]], "relaxed_in": "r²SCAN", "starting_structure": "a calculated one from the Alexandria database"}, "ground_state": {"method": "r²SCAN", "program": "our DFT code", "energy_above_hull_meV_per_atom": 6, "magnetic_order": "ferromagnetic", "kind_of_order_is_decided_in_this_method": false}, "notes_on_the_results": {"notes": ["Within 1.5 eV of the Fermi level the density of states, per eV and atom and averaged over about 0.1 eV, is highest (0.61) at −0.60 eV. It stays above half of that from −1.18 to −0.43 eV. Within 1.5 eV of the Fermi level it is lowest (0.000) at the upper end of that range.", "The remaining notes are on the crystal's structure and ground state.", "The magnetic order is undecided, since the lowest states are too close to rank with confidence.", "Spin–orbit coupling takes the ground state's density of states at the Fermi level from 0.29 to 0.05 per eV per atom."]}, "run_times": {"this_property": ["Our DFT code, r²SCAN single point with density of states (8 atoms, 539 k-points, 3,549-point k-mesh for the density of states, spin-polarised): 75 s on 16 vCPUs (Intel Xeon)."]}}